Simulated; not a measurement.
{"capacitor": "A film of polar (Pca2₁) Hf₀.₅Zr₀.₅O₂ (001), 8 cation planes thick, at the polar bulk's lattice, between Ni(111) electrodes, polarised upwards, with one O moved from the film's outermost layer into the electrode at the bottom face", "model": "It's a periodic stack at 0 K, which starts as one domain with abrupt, coherent interfaces, though the search may move their outermost anions. One slab of the electrode joins the film's top to the next image's bottom, which shorts the capacitor. The cell's area is 79.2 Å², each plane has 6 of the film's cations, and the electrodes are strained onto it. The alloy is one ordered arrangement, with the same composition in every layer, so its gap can differ from a random alloy's. Unless a change is named, the film starts stoichiometric, with each face ending in half of a plane of O, one for each outermost cation. Polarisation is counted from the cubic fluorite's, with every O kept between its two planes of cations.", "method": "Plane-wave PAW DFT in VASP 6.6.1 at 520 eV, with 3 irreducible k-points, Gaussian smearing of 0.15 eV and collinear spin. For each face the learned potential PET-MAD proposed structures, from a basin-hopping search of the registry and the outermost atoms' places, at one orientation of the electrode. Where it found several low ones, they were ranked by three DFT steps each, in a film of 6 cation planes whose middle was held as in the bulk. The whole stack's atoms and its third cell vector were then relaxed in r²SCAN+rVV10, with PET-MAD proposing the steps. Every other method is a single point on that structure. In that relaxed stack PET-MAD tried 18 anions to take and 24 places for the atom. After three DFT steps its best starts had 0.00 eV, 0.28 eV and 0.01 eV over the one that was relaxed in r²SCAN+rVV10, as a neutral cell. The defect repeats every 79 Å² (1.3×10¹⁴ cm⁻²), with its nearest image 7.3 Å away. A defect can trade electrons with the electrodes, and a charged one is then a sheet of charge, which can cost more than a dilute one would. No atom enters or leaves the cell. Where atoms took each other's sites, the defect is given where it ended. The emptied site is carried with the cation planes beside it. The bands' shifts are those of the electrostatic potential at the cations. A barrier is the distance from the Fermi level to the film's band edge, extrapolated to its outermost cations along the straight line of the electrostatic potential at its middle's atoms, whose slope is the field. In a polar (001) fluorite that line is fitted with a tail from each face, which falls to 31% a plane, so its field is the one that the middle would have without the faces' distortions. r²SCAN+rVV10's edges are those of a crystal that repeats the film's middle, on a Γ-centred mesh and without spin–orbit coupling. A layer's offset is null where it lacks a fifth or more of the bulk's anions. The outermost layer has the O on both sides of the outermost cations.", "known_errors": "Against measurements of which electrode takes more oxygen from Hf₀.₅Zr₀.₅O₂, three of four pairs are in the right order, which just misses our mark. TiN rightly comes before RuO₂, Mo and Pt, but W wrongly comes after Pt, by 0.3 eV (9%). Faces of nearly the same energy can have very different barriers, and the search can miss a lower one. Between HfO₂, Hf₀.₅Zr₀.₅O₂ and ZrO₂ on one electrode, beyond the usual shift between those films, 30% of the barriers differed by over 0.25 eV (14% of their mean), and the worst by 2.5 eV, which can reverse the change on switching. So such a difference may come from the face that was found, and not from the film or electrode.", "numerical_checks": "The relaxation took 9 DFT points, and left a largest force of 0.027 eV/Å.", "the_film's_bulk": {"lattice": "stress-free", "atoms_in_its_cell": 12, "that_cell's_r²SCAN+rVV10_edges_A": [5.245, 5.035, 5.057], "angles_deg": [90.0, 90.0, 90.0], "gaps_eV": {"r²SCAN+rVV10": 4.59, "PBEsol": 4.03, "LDA": 3.97, "RPBE": 4.14, "TASK": 5.33, "HSE06": 5.75}, "the_polar_phase's_r²SCAN+rVV10_polarisation_across_the_film_uC_per_cm2": 54.7, "its_PBEsol_optical_permittivity": 5.22}, "the_electrodes": {"crystal": "fcc Ni", "face": "Ni(111)", "r²SCAN+rVV10_bulk_a_b_c_A": [3.469, 3.469, 3.469], "principal_strains_to_fit_the_film_percent": [3.6, -2.1], "atomic_planes": 5, "atoms_in_its_first_plane": {"Ni": 15}}, "energy_to_make_it_eV": {"r²SCAN+rVV10": 2.75, "PBEsol": 2.53, "LDA": 2.4, "RPBE": 2.68, "the_methods_agree_in_sign": "yes", "PBEsol_on_a_finer_k-mesh": 2.52}, "without_the_defect": {"outcome": "It stays polar, with 111% of the bulk's polarisation across its middle.", "r²SCAN+rVV10_barriers_at_the_bottom_and_top_eV": {"for_electrons": [1.77, 2.47], "for_holes": [2.85, 2.15]}, "r²SCAN+rVV10_upward_field_MV_per_cm": 4.0}, "r²SCAN+rVV10_surroundings": {"the_emptied_site": {"height_above_the_bottom_cation_plane_A": -1.54, "its_nearest_atoms_before_A": "Ni 1.89; Ni 1.91; Ni 1.91; Hf 1.99; O 2.69; O 2.77; O 2.81; O 2.93", "and_after_A": "Ni 1.50; Hf 1.83; Ni 1.87; Ni 2.27; Ni 2.64; O 2.70; O 2.73; O 2.82"}, "the_moved_or_added_atom": {"height_above_the_bottom_cation_plane_A": -3.35, "its_nearest_atoms_A": "Ni 1.84; Ni 1.86; Ni 1.93; Ni 1.97; Ni 1.98; Ni 2.32; O 2.74; Ni 2.77", "Bader_charge_e": -1.05, "depth_past_the_electrode's_first_plane_of_metal_A": 0.68}, "electrons_that_the_electrode's_own_atoms_gain_at_the_bottom_and_top_by_Bader": [-0.07, 0.0], "cation_planes_from_the_bottom": {"height_A": [0.0, 2.51, 5.04, 7.57, 10.09, 12.6, 15.1, 17.51], "cations'_offset_above_their_layer's_anions_A": [null, 0.31, 0.32, 0.32, 0.33, 0.33, 0.35, null], "that_offset_in_the_bulk_A": [0.29, 0.29, 0.29, 0.29, 0.29, 0.29, 0.29, 0.29], "states_at_the_Fermi_level_per_eV_and_cation": [0.046, 0.0024, 0.00017, 1.3e-05, 2.8e-05, 0.00034, 0.0037, 0.067], "cations'_mean_Bader_charge_e": [2.53, 2.67, 2.67, 2.67, 2.67, 2.67, 2.67, 2.42], "that_offset_without_the_defect_A": [null, 0.31, 0.32, 0.32, 0.32, 0.33, 0.35, null], "the_defect's_shift_of_the_bands_against_the_Fermi_level_eV": [-0.1, -0.05, -0.04, -0.02, -0.01, 0.0, 0.0, 0.0]}}, "r²SCAN+rVV10_structure": {"formula": "O96Zr24Hf24Ni75", "cell_A": [[5.247, 5.035, 0.0], [-5.242, 10.07, 0.0], [-1.909, 4.389, 30.598]], "only_these_atoms_are_printed": "those within 4.5 Å of the defect", "the_emptied_site_x_y_z_A": [1.08, 5.01, -1.54], "atoms_x_y_z_A": "Ni 0.90 11.37 -6.77; Ni 1.20 2.63 -6.77; Ni -0.85 9.70 -6.77; Ni -1.62 12.03 -6.76; Ni -3.37 10.35 -6.75; Ni 0.14 13.70 -6.74; Ni 2.95 4.30 -6.74; Ni -0.48 11.04 -4.79; Ni -3.99 7.72 -4.79; Ni 1.98 10.39 -4.78; Ni -1.26 13.43 -4.78; Ni 0.20 8.72 -4.78; Ni -2.26 9.41 -4.78; Ni -3.07 11.74 -4.78; Ni -0.20 2.36 -4.74; Ni -4.76 10.08 -4.74; Ni 0.87 6.39 -4.73; Ni 3.29 5.72 -4.72; Ni 1.51 4.05 -4.72; Ni -0.90 4.70 -4.71; O -1.27 12.07 -3.35; Ni -3.66 9.15 -2.85; Ni -2.89 6.75 -2.85; Ni 0.62 10.11 -2.82; Ni -1.21 8.39 -2.81; Ni 4.35 4.82 -2.76; Ni 0.87 1.37 -2.74; Ni 1.87 5.46 -2.73; Ni -0.51 6.11 -2.73; Ni 1.21 7.72 -2.72; Ni 3.67 7.07 -2.70; Ni 2.48 3.08 -2.67; Ni -2.24 4.48 -2.65; Ni 0.23 3.77 -2.65; Ni -1.77 10.69 -2.25; Ni 0.07 12.41 -2.11; O -1.16 3.46 -1.32; O 3.79 3.77 -1.27; O 1.36 8.99 -1.27; O -4.09 8.52 -1.10; O -1.50 9.21 -1.10; Hf -0.01 4.94 -0.07; Hf 0.05 14.94 -0.01; Zr 2.65 7.62 0.00; Zr -2.49 12.57 0.02; Hf 0.10 9.95 0.08; O 0.95 1.54 0.59; O -1.66 5.90 0.60; O 3.59 5.94 0.63; O 0.93 6.59 0.64; O -1.58 11.01 0.84; O 1.59 3.97 1.03; O -1.01 3.55 1.21; O -0.96 13.61 1.23; Zr 3.02 4.93 2.46"}, "notes_on_the_results": {"doubts": ["At one face or both, the electrode's atoms moved by a median of up to 0.6 Å against the film, so the energy includes its sliding or rearranging."]}, "run_times": ["r²SCAN+rVV10 relaxation of the film's bulk crystal in VASP (12 atoms): 974 s on 32 vCPUs (AMD EPYC).", "r²SCAN+rVV10, PBEsol, LDA, RPBE, TASK band edges of the film's bulk crystal in VASP (12 atoms): 110 s on 32 vCPUs (AMD EPYC).", "HSE06 band edges of the film's bulk crystal in VASP (12 atoms): 2,856 s on 32 vCPUs (AMD EPYC).", "r²SCAN+rVV10 Berry phases and PBEsol optical permittivity of the film's bulk crystal in VASP (12 atoms): 1,084 s on 32 vCPUs (AMD EPYC).", "r²SCAN+rVV10 relaxation of an electrode's bulk crystal in VASP (4 atoms): 412 s on 16 vCPUs (AMD EPYC).", "search for an interface's structure with the learned potential PET-MAD, 2 runs (147 atoms): 820 to 1,115 s each on 32 vCPUs (AMD EPYC, Intel Xeon).", "first relaxation of a capacitor with the learned potential PET-MAD, 8 runs (183 to 219 atoms): 16 to 31 s each on 8 vCPUs (AMD EPYC, Intel Xeon).", "r²SCAN+rVV10 relaxation of a capacitor in VASP, with steps from PET-MAD, 17 runs (183 to 219 atoms): 11,296 to 21,888 s each on 32 vCPUs (AMD EPYC, Intel Xeon).", "r²SCAN+rVV10 relaxation of a capacitor in VASP, with no result as it passed its time limit: 36,004 s on 32 vCPUs (AMD EPYC).", "r²SCAN+rVV10 relaxation of a capacitor in VASP, with steps from PET-MAD (219 atoms): 18,703 s on 60 vCPUs (AMD EPYC).", "search for a defect's site with the learned potential PET-MAD (219 atoms): 475 s on 32 vCPUs (AMD EPYC).", "r²SCAN+rVV10 single point of a capacitor in VASP, with Bader charges by critic2, 2 runs (219 atoms): 10,929 to 11,935 s each on 32 vCPUs (AMD EPYC, Intel Xeon).", "PBEsol, LDA, RPBE single points of a capacitor in VASP, 2 runs (219 atoms): 19,945 to 21,478 s each on 32 vCPUs (AMD EPYC, Intel Xeon).", "PBEsol single point of a capacitor in VASP, 2 runs (219 atoms): 5,528 to 8,308 s each on 32 vCPUs (AMD EPYC, Intel Xeon).", "single points of a capacitor in VASP, with no result: 9,792 s on 32 vCPUs (AMD EPYC).", "r²SCAN+rVV10 band edges and Berry phase of a crystal that repeats the film's middle in VASP (12 atoms): 106 s on 32 vCPUs (AMD EPYC)."]}